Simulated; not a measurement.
{"formula": "Sr2Pt3AuSi4", "space_group": "P-4m2", "property": "surface energy and work function", "of": {"face": "(0 0 1)", "terminations": ["Sr, with Pt at 1.25 Å beneath it as cut", "Si, with PtAu at 1.32 Å beneath it as cut"]}, "method": {"name": "r²SCAN on a slab", "program": "dft", "known_error": "In our r²SCAN tests, work functions were 0.2 eV too low on average and up to 0.7 (37 faces of 16 crystals), and five elements' mean surface energies within 21% of measurement; compounds' are untested."}, "notes": ["The surface stress is rough: in our test on one face of a metal, it went from 0.8 to 1.9 N/m with the mesh and the thickness.", "The cut breaks 21.3 Sr–Si (3.30 Å), 10.6 Sr–Au (3.34 Å), 10.6 Sr–Pt (3.34 Å) and 5.3 Pt–Si (2.46 Å) bonds per nm², for the two new faces together.", "The slab's two sides differ, so its energy and stress are their means, and any pair of numbers is in the order of the terminations.", "The slab is bare and stoichiometric. A learned potential (PET-OMat) chose its cut and starting positions, from which r²SCAN relaxed it, with its middle held. A reconstruction may have been missed, and no other thickness was tried.", "The values leave out spin–orbit coupling."], "structure": {"cell": {"a": 4.336, "c": 9.931}, "sites": [["Sr", "2g", 0, 0.5, 0.2552], ["Pt", "1a", 0, 0, 0], ["Pt", "2g", 0, 0.5, 0.619], ["Au", "1b", 0.5, 0.5, 0], ["Si", "1c", 0.5, 0.5, 0.5], ["Si", "1d", 0, 0, 0.5], ["Si", "2g", 0, 0.5, 0.8671]], "relaxed_in": "r²SCAN", "starting_structure": "a calculated one from the Alexandria database", "slab": {"atoms": 40, "thickness_A": 19.9, "surface_cell": {"a": 4.34, "b": 8.67, "gamma": 90.0}}}, "values": {"mean_surface_energy_J_per_m2": 1.13, "work_function_eV": [2.17, 4.8], "mean_tensile_surface_stress_averaged_over_directions_N_per_m": -0.8, "outer_atoms_move_out_from_slab_middle_A": [{"Sr": -0.03}, {"Si": -0.42}]}, "ground_state": {"method": "r²SCAN", "program": "dft", "energy_above_hull_meV_per_atom": 21, "magnetic_order": "none"}, "notes_on_the_results": {"notes": ["Relaxing doubles the face's cell.", "Another cut of this face gives 1.21 J/m², as the mean of its two sides."]}, "run_times": {"this_property": ["The learned potential PET-OMat, first guess at the structure, which DFT may not use (10 atoms): 8 s on 4 vCPUs (Intel Xeon).", "The learned potential PET-OMat, screening and relaxations of candidate slabs, 3 runs (at most 112 atoms): from 37 s (1 face) to 5.5 min (13 faces) on 16 vCPUs, summing to 6.9 min.", "r²SCAN relaxation in a fixed cell, 5 runs (cell with vacuum): from 29 s (40 atoms, 36 k-points, 5 steps) to 75 s (40 atoms, 45 k-points, 4 steps) on 16 vCPUs (AMD EPYC), summing to 4.0 min.", "r²SCAN single point, 9 runs: from 19 s (10 atoms, 1,105 k-points) to 61 s (40 atoms, 91 k-points, cell with vacuum) on 16 vCPUs, summing to 5.0 min.", "Together these used 4.2 vCPU-hours.", "These runs were for 5 cuts of its faces together."]}}